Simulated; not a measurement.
{"formula": "RbBr", "space_group": "Fm-3m", "property": "relaxed structure and ground state", "method": {"name": "HSEsol", "program": "dft", "in_general": "The crystal is relaxed with density functional theory in a plane-wave PAW code, using HSEsol, a hybrid of PBEsol with a quarter of exact exchange at short range, with spin. DFT starts from a learned potential's guess (PET-MAD or PET-OMat) where that lies near the starting structure, and from the starting structure too where the guess goes far. A few collinear magnetic orders are tried wherever a moment survives, and the relaxation keeps the starting symmetry unless such an order lowers it. All this is at 0 K, for perfectly ordered crystals, without zero-point energy, spin–orbit coupling, a Hubbard U or long-range dispersion forces. Here r²SCAN relaxes each crystal first and searches its magnetic orders. HSEsol then relaxes it again on a coarser k-mesh, and its energy is corrected to the usual mesh by the change that r²SCAN shows between the two. In HSE06, where we tested it, that leaves an error of about 2 meV per atom in an insulator, and up to 20 in a metal. Where both functionals give a crystal no moments and a gap of over 0.15 eV, and r²SCAN shows that the coarser mesh displaces its structure, that is corrected in the same way.", "caveats": ["HSEsol keeps HSE06's screening length, which HSE06's authors chose partly by its agreement with 13 solids' measured band gaps, and this crystal may have been among them."]}, "values": {"volume_Å3_per_atom": 40.06, "density_g_per_cm3": 3.43, "formation_energy_eV_per_atom": -1.893, "band_gap_eV": 5.4, "least_direct_gap_eV": 5.4, "magnetic_order": "none"}, "structure": {"cell": {"a": 6.843}, "sites": [["Rb", "4a", 0, 0, 0], ["Br", "4b", 0.5, 0.5, 0.5]], "relaxed_in": "HSEsol", "starting_structure": "a measured one from the Crystallography Open Database", "before_relaxation": {"space_group": "Fm-3m", "cell": {"a": 6.877}, "sites": [["Rb", "4a", 0, 0, 0], ["Br", "4b", 0.5, 0.5, 0.5]]}}, "measured": ["Measured at an unlisted temperature: a = 6.877 Å (source paper unknown; COD 9009737). That cell is probably in the old kX units, and so may be 0.2% too short. The relaxed volume is 1.5% smaller.", "That cell is probably in kX units, and so 0.2% too short, which makes its volume 0.6% too small."], "notes_on_the_results": {"notes": ["Relaxed RbBr: space group Fm-3m, 2 atoms in the primitive cell, 40.06 Å³ per atom, 3.43 g/cm³", "Neighbours: Rb has 6 Br at 3.42 Å [RbBr₆ octahedron]. Br has 6 Rb at 3.42 Å.", "Formation energy: −1.893 eV per atom, from bcc Rb (space group Im-3m) and solid Br₂ (space group Cmce).", "Magnetism: no moments.", "r²SCAN had relaxed the crystal to 41.53 Å³ per atom.", "Band gap (HSEsol): 5.40 eV, direct, at Γ. On this structure r²SCAN's gap is 4.98 eV, and direct."]}, "run_times": {"this_calculation": ["r²SCAN single point, 3 runs (2 atoms): from 1 s (4×4×4 k-mesh) to 2 s (8×8×8 k-mesh) on 4 vCPUs (Intel Xeon), summing to 5 s.", "r²SCAN relaxation, 2 runs (2 atoms): 2 s (5×5×5 k-mesh, 4 steps) and 2 s (8×8×8 k-mesh, 2 steps) on 4 vCPUs (Intel Xeon).", "HSEsol relaxation (2 atoms, 4×4×4 k-mesh, 4 steps): 41 s on 16 vCPUs (Intel Xeon).", "r²SCAN single point with band energies, 2 runs (2 atoms, 5×5×5 k-mesh): 1 s (bands at 2 k-points) and 3 s (bands at 47 k-points) on 4 vCPUs (Intel Xeon).", "HSEsol single point (2 atoms, 4×4×4 k-mesh): 3 s on 16 vCPUs (Intel Xeon).", "Together these used 13 vCPU-minutes."]}}